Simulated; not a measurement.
{"formula": "Rb3Np3SnS8", "space_group": "R-3m", "property": "effective masses", "method": {"name": "r²SCAN+rVV10 without spin–orbit coupling or phonons, as the bare bands' conductivity masses, averaged over each edge's carriers at 300 K", "program": "The DFT code and BoltzTraP2 26.3.1", "known_error": "We have no test on magnets or on f bands, whose masses depend strongly on the functional."}, "notes": ["A carrier's mass is the harmonic mean over directions.", "The distance to the next band is the least at one k-point, among the states within 0.1 eV of the edge.", "The masses are averaged over magnetic domains.", "The moments are held in their order, which a real crystal may have lost at 300 K. Another order, even of nearly the same energy, can halve or double a heavy mass.", "Values are capped at 50 mₑ. A heavier mass is only rough, and the interpolation's noise can make it far too light.", "The magnetic cell is 4 times as large as the crystal's primitive cell. That folds the bands, so the next band can be the same one, brought from another wavevector.", "In reality an actinide's 5f bands are much changed by spin–orbit coupling and by correlation, which are left out, so the figures for any edge that is made of them are only a rough guide.", "The remaining notes are on the crystal's structure and ground state.", "A partly filled 5f shell has several states in r²SCAN, and a calculation can end in one that is up to 0.1 eV per atom above the lowest, with another gap and another ranking of the magnetic orders.", "The ground state's moments on neptunium are the spins alone, without the orbital moments that spin–orbit coupling brings. The real moments on neptunium, and their order, may be quite different, or they may vanish.", "r²SCAN puts the filled 5f levels of neptunium too high and the empty ones too low, so the real gap may be much wider than r²SCAN's.", "r²SCAN+rVV10 can choose the wrong magnetic order, or give one to a crystal that really has none."], "caution": "The crystal's structure or ground state is in some doubt; see the notes after the results.", "values": {"electron_mass_mₑ": 0.88, "electron_masses_by_direction_mₑ": {"in the ab plane": 0.59, "along c": "over 50"}, "electron_density_of_states_mass_mₑ": 4.5, "effective_density_of_conduction_states_at_300_K_per_cm3": 2.4e+20, "distance_to_the_next_conduction_band_of_its_spin_eV": 0.0, "hole_mass_mₑ": 1.1, "hole_masses_by_direction_mₑ": {"in the ab plane": 0.75, "along c": "over 50"}, "hole_density_of_states_mass_mₑ": 2.7, "effective_density_of_valence_states_at_300_K_per_cm3": 1.1e+20, "distance_to_the_next_valence_band_of_its_spin_eV": 0.0}, "structure": {"cell": {"a": 8.18, "c": 22.932}, "sites": [["Rb", "9d", 0.5, 0, 0.5], ["Np", "9e", 0.5, 0, 0], ["Sn", "3a", 0, 0, 0], ["S", "6c", 0, 0, 0.2681], ["S", "18h", 0.1701, 0.8299, 0.6045]], "relaxed_in": "r²SCAN+rVV10", "starting_structure": "a calculated one from the Alexandria database"}, "ground_state": {"method": "r²SCAN+rVV10", "program": "dft", "energy_above_hull_meV_per_atom": 39, "magnetic_order": "antiferromagnetic", "kind_of_order_is_decided_in_this_method": false}, "notes_on_the_results": {"notes": ["Electrons: 0.59 mₑ in the ab plane and 72 along c, with a harmonic mean of 0.88. Their density-of-states mass, with all bands and valleys, is 4.47 mₑ. At the edge's own wavevector, the next band of its spin lies 0.02 eV higher. Among the states within 0.1 eV of the edge, that vertical distance falls to zero.", "Holes: 0.75 mₑ in the ab plane and 61 along c, with a harmonic mean of 1.13. Their density-of-states mass, with all bands and valleys, is 2.68 mₑ. At the edge's own wavevector, the next band of its spin lies 0.03 eV lower. Among the states within 0.1 eV of the edge, that vertical distance falls to zero.", "The remaining notes are on the crystal's structure and ground state.", "In its magnetic order, a distortion shifts atoms by up to 0.03 Å, which is averaged out in the structure that is given."]}, "run_times": {"this_property": ["r²SCAN+rVV10 single point with band energies, with its SCF unconverged, 21 runs (60 atoms, 64 k-points, spin-polarised): from 20 min (bands at 13 k-points) to 90 min (bands at 101 k-points) on 16 vCPUs, summing to 19 h.", "r²SCAN+rVV10 single point with band energies, 11 runs (60 atoms, 64 k-points, spin-polarised): from 68 min (bands at 14 k-points) to 2.1 h (bands at 160 k-points) on 32 vCPUs (Intel Xeon), summing to 17 h.", "BoltzTraP2, band interpolation and Boltzmann transport (60 atoms, 32 bands, 360 irreducible k-points): 11 s on 4 vCPUs (Intel Xeon).", "Together these used 848 vCPU-hours."]}}